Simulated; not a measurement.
{"step": "SiH3Cl* → SiH3* + Cl*", "face": "NiSi(111)", "about": "Part of a network of reactions for the thermal atomic layer deposition of NiSi on itself. The slab was cut from the crystal at rev-vdW-DF2's lattice (a = 5.156, b = 3.364, c = 5.600 Å), and is 8.2 Å thick, with its lowest 57% of atoms held and Ni and Si outermost. In rev-vdW-DF2 it had the lowest surface energy, by only 1 to 3%, of 39 endings of 9 low-index faces that aren't polar, each in its smallest cell, at chemical potentials midway between those of the film's equilibria with its two neighbouring solids. In rev-vdW-DF2's tests of this slab with Cl, CO and an adatom, a finer k-mesh than the energies' moved an energy of adsorption by up to 0.01 eV (0.8%), a wider cell (where the site was the same) by 0.009 eV (0.7%), and more held layers by 0.03 eV (2.3%), where the percentages are of those energies' mean size.", "method": "Plane-wave PAW DFT in our DFT code. rev-vdW-DF2 made the structures and vibrations, from starts that learned potentials proposed, and r²SCAN+rVV10, optB88-vdW and RPBE are single points on those structures. optB88-vdW is close kin to rev-vdW-DF2, so their agreement shows little, and RPBE has no dispersion, so it binds large fragments too weakly. A star marks what is adsorbed. Each fragment is alone in its cell on a clean face, where a film that grows is crowded and rough. Energies are electronic, with no zero-point energy unless they say so. The slab is Ni42Si48, with its lowest 51 atoms held, in a cell of 1.16 nm² by 25 Å, with a dipole correction. Its k-mesh is 2×2 shifted for structures and 3×3 shifted for energies, which are extrapolated from a Gaussian smearing of 0.2 eV. Each energy had a search for lower electronic states. rev-vdW-DF2's also tested for a magnet, and the other methods have spin only where it found one. Wavenumbers are with the slab held still, so by the reduced mass the stretch of a bond to one of its atoms is too low, by up to about half where that atom is much the lighter. Reactants and products are each at their lowest found, and apart, from runs that aren't among those timed here. For a metal complex that any cycle doses, a whole silane, H2, O2, O3 and N2O, that is only among the forms in which it lands from the gas. Free molecules and solids were relaxed in rev-vdW-DF2 too, in cells and meshes of their own, and each method has one cutoff for them and the slab. Atoms count as bonded within 1.22 times the sum of their covalent radii plus 0.1 Å, and hollows of different stacking aren't told apart.", "search": "The learned potential PET-MAD began 18 scans and 40 guesses with the bonds half made, and refined the lowest, which it also tried at 24 other places. Another learned potential climbed from 32 copies of the lowest tops. DFT tried 5 of the lowest paths, and a lower one may exist. Moves between sites and conformers are taken to be faster than the step. One calculator jumped between all these structures, which is the likely cause of any warning on its trajectory's energy.", "known_errors": ["Against 15 barriers of small molecules on Ru, Rh, Ir and NiAl, derived from measurements (three are those of functionals that match molecular beams, one of them RPBE), the mean absolute error was 0.41 eV (46% of the mean size) in rev-vdW-DF2, 0.50 (55%) in r²SCAN+rVV10, 0.35 (39%) in optB88-vdW and 0.16 (18%) in RPBE. On average rev-vdW-DF2 put the 7 from the gas 0.56 eV (77%) too low, the 5 splittings on the surface 0.29 eV (31%) too low and the 3 recombinations 0.28 eV (22%) too high. In rev-vdW-DF2, 29 differences between them of over 0.2 eV (0.87 on average) were 58% off, and 86% had the right sign. So rev-vdW-DF2 missed our pass mark (0.2 eV and 25%, with differences under 50% off and 85% right in sign). RPBE met it. Trends between faces are barely tested. No measured case had a halogen, a precursor or a large ligand, or was on Mo or a silicide.", "A random 162 steps were searched again on PET-MAD alone, about three times as hard and from another seed. In rev-vdW-DF2 its top was over 0.1 eV lower (about 14% of a typical barrier) in 24, and that much higher in 11. Only 10 of the lower ones were converged saddles that lead to the products, and those were at most 0.5 eV lower.", "As a test of the program alone, VASP made r²SCAN+rVV10 single points on the same structures for 1099 steps of smaller fragments without spin. Its barriers differed from our DFT code's by a mean 0.004 eV (0.6% of their mean size), and by at most 0.03."], "outcome": "The top is a saddle that was converged on DFT's forces, with a negative curvature along its mode. DFT relaxations from its two sides gave the structures before and after it. Those could stop at 0.05 eV/Å, so either may be a shelf and no true minimum.", "top_above_the_reactants_eV": {"r²SCAN+rVV10": 0.44, "optB88-vdW": 0.55, "RPBE": 0.61}, "top_above_the_free_molecule_eV": {"r²SCAN+rVV10": 0.08, "optB88-vdW": 0.14, "RPBE": 0.79, "signs": "agree"}, "reaction_energy_eV": {"rev-vdW-DF2": -1.33, "r²SCAN+rVV10": -1.53, "optB88-vdW": -1.3, "RPBE": -1.27, "range": "0.26 eV, 19% of their mean size (0.23 eV without RPBE)", "signs": "agree"}, "rates": {"about": "By transition-state theory, at kT/h over the highest in free energy of the top and the two sides, with no tunnelling, diffusion or count of equivalent paths. Where two fragments meet, a constant is per site, and is to be multiplied by both coverages. The adsorbate's atoms vibrate harmonically on a rigid slab, with imaginary modes and those under 50 cm⁻¹ raised to that, which understates the entropy of what is loosely bound.", "°C": [200, 300, 400], "forward": {"rev-vdW-DF2_zero_point_change_to_the_top_eV": -0.02, "rev-vdW-DF2_prefactor_over_the_top_at_300_°C_per_s": "5.6e+11", "log10_rate_constant_per_s": {"rev-vdW-DF2": [6.8, 7.7, 8.3], "r²SCAN+rVV10": [7.2, 8.0, 8.6], "optB88-vdW": [6.1, 7.1, 7.8], "RPBE": [5.5, 6.6, 7.4], "range": [1.7, 1.4, 1.2], "range_without_RPBE": [1.1, 0.9, 0.8]}}, "backward": {"rev-vdW-DF2_zero_point_change_to_the_top_eV": 0.0, "rev-vdW-DF2_prefactor_over_the_top_at_300_°C_per_s": "2.9e+12", "log10_rate_constant_per_s": {"rev-vdW-DF2": [-6.8, -3.4, -1.1], "r²SCAN+rVV10": [-8.5, -4.8, -2.2], "optB88-vdW": [-7.3, -3.8, -1.4], "RPBE": [-7.6, -4.1, -1.6], "range": [1.7, 1.4, 1.1], "range_without_RPBE": [1.7, 1.4, 1.1]}}, "from_the_gas": {"about": "Of an ideal gas that is trapped at every collision, and then either leaves or takes this step, on 15 sites a nm².", "collisions_per_site_and_s_at_10_Pa": [9900.0, 9000.0, 8300.0], "log10_chance_per_collision": {"rev-vdW-DF2": [-4.8, -4.4, -4.1], "r²SCAN+rVV10": [-4.3, -3.9, -3.7], "optB88-vdW": [-4.9, -4.5, -4.1], "RPBE": [-11.8, -10.2, -9.0], "range": [7.5, 6.3, 5.3], "range_without_RPBE": [0.6, 0.6, 0.4]}}}, "in_rev-vdW-DF2": {"apart": {"SiH3Cl*": "no bond to the slab", "Cl*": "Cl to 1 Si", "SiH3*": "Si to 1 Si"}, "along_the_path": {"before": {"eV_against_the_top_on_the_structures_mesh": -0.47, "parting_Si1–Cl5_Å": 2.09, "bonded": "no bond to the slab"}, "top": {"eV_against_the_top_on_the_structures_mesh": 0.0, "parting_Si1–Cl5_Å": 2.31, "bonded": "Cl to 1 Si"}, "after": {"eV_against_the_top_on_the_structures_mesh": -1.41, "parting_Si1–Cl5_Å": 3.52, "bonded": "Si to 1 Si; Cl to 1 Si"}}, "at_the_top": {"bonds_to_the_slab_Å": {"Cl5–Si(s)": [2.37]}, "own_bonds_Å": {"Si1–H2": 1.48, "Si1–H3": 1.5, "Si1–H4": 1.49, "Si1–Cl5": 2.31}, "bader_charge_e": -0.18, "bader_charges_e": {"Si1": 2.44, "H2": -0.64, "H3": -0.64, "H4": -0.64, "Cl5": -0.7}, "work_function_eV": {"clean": 4.92, "with_it": 4.56}, "largest_move_of_a_slab_atom_Å": 0.11, "wavenumbers_cm-1": "268i 40 68 75 171 185 259 459 569 835 850 980 2095 2138 2215", "structure_Å": "Si1 0.00 0.00 2.72; H2 1.39 -0.50 2.72; H3 -1.02 -1.06 2.43; H4 -0.39 0.53 4.06; Cl5 0.23 2.21 2.11; Si(s) 1.05 2.33 -0.11"}}, "notes": ["SiH3Cl* is taken as it lands from the gas, with no full bond from its Si to the slab. A form with one may be much lower, and may be the one in which it lands on another face.", "In RPBE the reactant lies above the free molecule at this structure, so that method's rates here mean little."], "run_times": ["a search for a fragment's poses with the learned potential PET-MAD (95 atoms): 294 s on 16 vCPUs (AMD EPYC).", "a search for a step's saddles with the learned potential PET-MAD (95 atoms): 2,672 s on 16 vCPUs (AMD EPYC).", "rev-vdW-DF2 search for a saddle and its ends in our DFT code, with the learned potential PET-MAD choosing the steps, 2 runs (95 atoms): 568 to 1,383 s each on 16 vCPUs (AMD EPYC).", "rev-vdW-DF2 relaxation of a slab in our DFT code (90 atoms): 40 s on 16 vCPUs (AMD EPYC).", "rev-vdW-DF2 single point on a slab in our DFT code, with a search for lower electronic states, 3 runs (90 to 95 atoms): 27 to 257 s each on 16 vCPUs (AMD EPYC).", "r²SCAN+rVV10 single point on a slab in our DFT code, with a search for lower electronic states, 2 runs (90 to 95 atoms): 126 to 180 s each on 16 vCPUs (AMD EPYC).", "optB88-vdW single point on a slab in our DFT code, with a search for lower electronic states, 2 runs (90 to 95 atoms): 44 to 69 s each on 16 vCPUs (AMD EPYC).", "RPBE single point on a slab in our DFT code, with a search for lower electronic states, 2 runs (90 to 95 atoms): 29 to 43 s each on 16 vCPUs (AMD EPYC).", "searches for saddles and their ends with a learned potential, and not DFT (95 atoms): 39 s on one shared H100.", "rev-vdW-DF2 force constants of an adsorbate by finite differences in our DFT code (95 atoms): 530 s on 16 vCPUs (AMD EPYC)."]}